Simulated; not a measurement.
{"formula": "C15H17NO2", "space_group": "P2_1", "property": "orbital make-up of the electronic states", "method": {"name": "r²SCAN+rVV10, with Löwdin's projections of the states", "program": "our DFT code", "known_error": "In our tests on 61 crystals, our DFT code and VASP agreed within 0.05 eV on a centre and 1 point on a share nine times in ten, but another choice of orbitals often changes a share by 10 to 60% of itself, and typically moves a centre by 0.1 eV, or by 0.3 for an early metal's d and 0.7 for a metal's p."}, "notes": ["Our DFT code projects the states on free atoms' orbitals, made orthogonal by Löwdin's method, and our own script averages over energy, so counts and shares are approximate.", "A shell's centre is the mean energy of the middle 80% of its filled states, over all its element's atoms, and its marks are the means around their 10% and 90% points. Its count includes its share of the bonds, so a formally empty shell has one too.", "Energies are from the valence-band top, and states are counted down to −12 eV. A shell may have gaps between its marks, so its centre is a mean and needn't be a level. Weight in a distant band can pull a mark far out, and the centre too.", "The shares of the highest filled and the lowest empty state are means over any states that are degenerate with them. Those within 0.3 eV can differ, since a flatter band nearby can outweigh that state.", "The rest of the states lies in shells that aren't named, such as most elements' outer s, or in no orbital, as between the atoms.", "The remaining notes are on the crystal's structure and ground state.", "In a crystal of molecules, the gap in r²SCAN+rVV10 was typically 35 to 45% narrower than by G₀W₀ in our tests."], "caution": "Some of these results are doubtful; see the notes after them.", "structure": {"cell": {"a": 8.445, "b": 7.637, "c": 9.494, "beta": 101.98}, "sites": [["C", "2a", 0.0279, 0, 0.2454], ["C", "2a", 0.0924, 0.4408, 0.9877], ["C", "2a", 0.1147, 0.397, 0.1321], ["C", "2a", 0.1575, 0.5163, 0.7656], ["C", "2a", 0.1688, 0.7325, 0.5835], ["C", "2a", 0.1983, 0.1939, 0.7127], ["C", "2a", 0.2132, 0.3819, 0.6635], ["C", "2a", 0.212, 0.938, 0.0791], ["C", "2a", 0.222, 0.4805, 0.9224], ["C", "2a", 0.274, 0.3921, 0.2112], ["C", "2a", 0.3269, 0.7184, 0.5307], ["C", "2a", 0.3786, 0.4766, 1.002], ["C", "2a", 0.3826, 0.4192, 0.6445], ["C", "2a", 0.4043, 0.4311, 0.1477], ["C", "2a", 0.4297, 0.5631, 0.5849], ["H", "2a", 0.0134, 0.3646, 0.1812], ["H", "2a", 0.0776, 0.1648, 0.7316], ["H", "2a", 0.0733, 0.6506, 0.5219], ["H", "2a", 0.1251, 0.8668, 0.5717], ["H", "2a", 0.1296, 0.3963, 0.5594], ["H", "2a", 0.2223, 0.1053, 0.6295], ["H", "2a", 0.2238, 1.0323, 0.9953], ["H", "2a", 0.2318, 0.8062, 0.0414], ["H", "2a", 0.2867, 0.1679, 0.812], ["H", "2a", 0.2958, 0.3555, 0.324], ["H", "2a", 0.3013, 0.9677, 0.1764], ["H", "2a", 0.3002, 0.7212, 0.4124], ["H", "2a", 0.3989, 0.8365, 0.5623], ["H", "2a", 0.4713, 0.3169, 0.6811], ["H", "2a", 0.4788, 0.5094, 0.9517], ["H", "2a", 0.4441, 0.072, 0.424], ["H", "2a", 0.4732, 0.9237, 0.7894], ["O", "2a", 0.1327, 0.0279, 0.3526], ["O", "2a", 0.1935, 0.6924, 0.7341], ["N", "2a", 0.0539, 0.9532, 0.1132]], "relaxed_in": "r²SCAN+rVV10", "starting_structure": "a measured one from the Crystallography Open Database"}, "values": {"filled_shells": {"C 2p": {"electrons_per_atom": 2.8, "centre_eV": -4.85, "lower_mark_eV": -8.9, "upper_mark_eV": -1.3}, "H 1s": {"electrons_per_atom": 0.7, "centre_eV": -5.28, "lower_mark_eV": -9.5, "upper_mark_eV": -2.5}, "O 2p": {"electrons_per_atom": 4.5, "centre_eV": -3.56, "lower_mark_eV": -7.5, "upper_mark_eV": -0.4}, "N 2p": {"electrons_per_atom": 3.1, "centre_eV": -5.4, "lower_mark_eV": -10.1, "upper_mark_eV": -0.1}}, "shares_within_0.3_eV_of_the_valence_band_top_percent": {"C 2p": 59, "N 2p": 22, "O 2p": 13, "H 1s": 3, "the rest": 1}, "shares_within_0.3_eV_of_the_conduction_band_bottom_percent": {"C 2p": 79, "O 2p": 10, "N 2p": 2, "H 1s": 1, "the rest": 8}, "shares_of_the_highest_filled_state_percent": {"C 2p": 59, "N 2p": 23, "O 2p": 14, "H 1s": 4, "the rest": 1}, "shares_of_the_lowest_empty_state_percent": {"C 2p": 80, "O 2p": 8, "N 2p": 2, "H 1s": 1, "the rest": 9}}, "ground_state": {"method": "r²SCAN+rVV10", "program": "our DFT code", "energy_above_hull_meV_per_atom": 178, "magnetic_order": "none"}, "notes_on_the_results": {"notes": ["What a shell has below the lowest energy that is counted, as in the 2s bands of N, O and F, is left out, so its count can be short. That limit may run through a band here, so the marks and centres of N 2p may depend on it."]}, "run_times": {"this_property": ["Our DFT code, r²SCAN+rVV10 single point with density of states (70 atoms, 36 k-points, 336-point k-mesh for the density of states): 3.9 min on 16 vCPUs (Intel Xeon)."]}}